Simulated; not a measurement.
{"formula": "Cs2HfMo3O12", "space_group": "C2/c", "property": "relaxed structure and formation energy", "method": {"name": "r²SCAN", "program": "dft", "known_error": "On oxides and halides in our tests, it missed measured formation enthalpies by 0.07 eV per atom and volumes by 1% on average. Its competing phases and elements may have used any of our builds. Put on one zero, their energies agreed within 0.13 meV per atom in nine of ten, but about one magnetic run in fifty ended in another state."}, "notes": ["The values with spin–orbit coupling rest on a further run, with no atom moved. All the others leave it out.", "The hull is built from a list of measured and predicted phases of these elements, in the same method. Most of those were relaxed by a learned potential and then loosely by DFT, which in a few left the potential's cell as it was.", "In our tests the cohesive energies of 22 transition metals missed by 0.4 eV per atom on average, and a compound carries its elements' errors in proportion.", "A label such as Mo1 counts that element's sites, in the structure's order.", "The formation energy is relative to bcc Cs, hcp Hf, bcc Mo and O₂ molecules.", "Our list of phases has no other structure of this formula, so none was compared.", "In a wide-gap oxide of Ti, V, Nb, Ta, Mo or W, the gap in r²SCAN is typically 0 to 15% below the measured edge of absorption, by our tests."], "values": {"formation_energy_eV_per_atom": -2.493, "energy_above_hull_meV_per_atom": 0, "cohesive_energy_eV_per_atom": 5.75, "band_gap_eV": 4.22, "gap_is_direct": false, "least_direct_gap_eV": 4.26, "density_g_per_cm3": 4.35, "volume_Å3_per_atom": 19.62, "magnetic_order": "none", "formation_energy_with_spin_orbit_eV_per_atom": -2.491, "band_gap_with_spin_orbit_eV": 4.21, "least_direct_gap_with_spin_orbit_eV": 4.25, "dimensions_of_bonding": 3, "is_polar": false, "nearest_neighbours_Å": {"Mo–O": 1.72, "Hf–O": 2.06, "Cs–O": 3.14}, "neighbours": {"Cs": "10 O at 3.14 to 3.48 Å [2 more O at 4.13 to 4.20 Å]", "Hf": "6 O (2 at 2.06, 2 at 2.07 and 2 at 2.08 Å) [HfO₆ octahedron]", "Mo1 and Mo2": "4 O at 1.72 to 1.82 Å [MoO₄ tetrahedron, angles 105 to 114°]", "O1, O3 and O4": "1 Mo at 1.82 Å, 1 Hf at 2.06 to 2.08 Å (Mo–O–Hf 139 to 157°) and 1 Cs at 3.33 to 3.48 Å", "O2 and O5": "1 Mo at 1.72 Å and 2 Cs at 3.19 to 3.27 Å", "O6": "1 Mo at 1.73 Å and 3 Cs (1 at 3.14 and 2 at 3.31 Å)"}, "shortest_distances_of_other_pairs_Å": {"Hf–Mo": 3.64, "Cs–Mo": 3.91}, "lowest_mixture_of_other_formulas": [{"formula": "Cs2Mo3O10", "space_group": "C2/c", "share_of_atoms": 0.833, "formation_energy_eV_per_atom": -2.223, "structure_is_from": "the Materials Project"}, {"formula": "HfO2", "space_group": "P2_1/c", "share_of_atoms": 0.167, "formation_energy_eV_per_atom": -3.802, "structure_is_from": "the Materials Project"}], "energy_above_that_mixture_meV_per_atom": -6}, "measured": ["The calculation began from the structure of COD 1530182 (Kristallografiya 25, 161, 1980).", "Measured on Cs2HfMo3O12 (Cc): volume 19.41 Å³/atom (diffraction)."], "structure": {"cell": {"a": 19.428, "b": 6.985, "c": 10.799, "beta": 105.45}, "sites": [["Cs", "8f", 0.1665, 0.4666, 0.0649], ["Hf", "4a", 0, 0, 0], ["Mo", "4e", 0, 0.6129, 0.25], ["Mo", "8f", 0.1305, 0.096, 0.32], ["O", "8f", 0.0105, 0.2407, 0.8928], ["O", "8f", 0.0741, 0.4688, 0.2691], ["O", "8f", 0.0764, 0.1395, 0.4316], ["O", "8f", 0.0807, 0.0983, 0.1514], ["O", "8f", 0.1657, 0.1305, 0.8534], ["O", "8f", 0.2032, 0.2476, 0.3469]], "relaxed_in": "r²SCAN", "before_relaxation": {"source": "a measured one from the Crystallography Open Database", "space_group": "Cc", "cell": {"a": 19.341, "b": 6.95, "c": 10.782, "beta": 105.4}, "sites": [["Cs", "4a", 0, 0.0171, 0], ["Cs", "4a", 0.1725, 0.4697, 0.864], ["Hf", "4a", 0.3363, 0.0007, 0.4286], ["Mo", "4a", 0.2069, 0.0922, 0.6096], ["Mo", "4a", 0.3382, 0.3865, 0.1781], ["Mo", "4a", 0.4684, 0.091, 0.7442], ["O", "4a", 0.0111, 0.366, 0.7892], ["O", "4a", 0.0384, 0.2548, 0.2697], ["O", "4a", 0.1275, 0.2408, 0.5714], ["O", "4a", 0.1794, 0.1325, 0.0903], ["O", "4a", 0.2523, 0.1052, 0.7797], ["O", "4a", 0.2599, 0.1298, 0.5021], ["O", "4a", 0.2612, 0.4797, 0.6466], ["O", "4a", 0.3227, 0.2424, 0.0323], ["O", "4a", 0.3383, 0.247, 0.3175], ["O", "4a", 0.4089, 0.4617, 0.6969], ["O", "4a", 0.4148, 0.1076, 0.5815], ["O", "4a", 0.4168, 0.1405, 0.8661]]}}, "notes_on_the_results": {"notes": ["DFT reaches this structure both by itself and after a learned potential has taken the relaxation's first steps. No distortion of lower symmetry was looked for, except any that an order of spins or orbitals brings, so the crystal may be unstable against one.", "The crystal's relaxation began in space group Cc with 36 atoms in the primitive cell, and ended within 0.03 Å of the higher symmetry of space group C2/c.", "Through its 6 O, Hf shares corners with 6 Mo. Through its 4 O, each Mo shares corners with 2 Hf. That count leaves out Cs.", "The relaxed crystal is itself among the listed phases, and the Materials Project or the COD lists a sample in that entry's space group, which needn't be the relaxed crystal's.", "No moments survive from a start with parallel spins.", "The band gap is indirect, from the zone-boundary point k = (0.5, 0.5, −0.5) to the zone-boundary point k = (1, 0, 0). The least direct gap lies at the zone-boundary point k = (1, 0, 0). Here k is in the reciprocal axes of the conventional cell."]}, "run_times": {"relaxation_and_ground_state": ["The learned potential PET-MAD, first guess at the structure, which DFT may not use (36 atoms): 16 s on 4 vCPUs (Intel Xeon).", "r²SCAN single point, 2 runs (36 atoms, 16 k-points, spin-polarised): 20 to 27 s each on 16 vCPUs (AMD EPYC).", "r²SCAN single point (36 atoms, 9 k-points): 19 s on 4 vCPUs (AMD EPYC).", "r²SCAN relaxation, 3 runs (36 atoms): from 13 s (9 k-points, 5 steps) to 37 s (72 k-points, 2 steps) on 16 vCPUs (AMD EPYC), summing to 74 s.", "r²SCAN single point with band energies, 2 runs (36 atoms, 16 k-points): 33 s (bands at 52 k-points) and 35 s (bands at 36 k-points) on 16 vCPUs (AMD EPYC).", "r²SCAN+SOC single point with band energies (36 atoms, 9 k-points, bands at 10 k-points): 43 s on 16 vCPUs (AMD EPYC).", "Together these used 64 vCPU-minutes."]}}